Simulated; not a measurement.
{"series": "Cu(111) under sheets of methylated silica", "what_changes": "the groups that face the metal", "about": "These values are gathered from the members' own records, and the series may have further members that aren't given here. A pair of members is compared in the methods that have both. The methods disagree on it if two put it in opposite orders, each by more than any stated margin, and it's otherwise too close to tell if one is within that margin. Signs are counted likewise. A percentage is null where the mean size is within the margin. Agreement between methods doesn't show that they're right.", "quantities": [{"quantity": "the energy gained when the hydroxylated sheet binds to the metal and releases H2, in J/m²", "methods_and_checks": ["One (111) layer of cristobalite, Si8O12 in a cell, with four methyl groups on its far side, stands for a low-k film. It takes the lattice of a slab of four metal layers, of which two are held. A real film is amorphous, porous and thicker, and a deposited metal can react with it. Plane-wave PAW calculations in the DFT code, at 0 K and with no zero-point energy, in a cell 30 Å high with a dipole correction, and a smooth cutoff centred on 570 eV. The structures were relaxed in r²SCAN+rVV10, with 3×3 k-points and 0.25 eV of Gaussian smearing. The values are single points on those, at that lattice. The functionals have 4×4 or 5×5 k-points and 0.2 eV of Gaussian smearing, extrapolated to none, and a search for lower electronic states. The RPA is on PBEsol's orbitals, without spin, on 3×3 k-points with 0.1 eV of Fermi–Dirac smearing and a screening cutoff of 200 eV. H2 has a box of its own, about 11 Å wide, and in the RPA only Γ, with fixed occupations. This sort has had no lab check, as a brief search found no measured work of adhesion on a low-k film. The nearest value that we have, compared after ours were known, is 0.8 J/m² for solid Cu on SiO2 at 500 °C (Furuya 1995, doi:10.1063/1.360604, from its abstract). For Cu under the hydroxylated sheet the RPA is 82% below that, and r²SCAN+rVV10 63%, though that silica's surface groups are unknown to us."], "members": [{"member": "Cu(111) under a silica sheet that faces it with 2 metal-bound oxygens and 2 hydroxyl groups", "note": "In RPBE+D4 the DFT code warned of dispersion_reference_change. In RPA the DFT code warned of large_rpa_mesh_correction.", "r²SCAN+rVV10": 0.319, "r²SCAN": 0.097, "rev-vdW-DF2": 0.162, "RPBE+D4": 0.388, "RPA": 0.128}, {"member": "Cu(111) under a silica sheet that faces it with 4 metal-bound oxygens", "note": "In RPBE+D4 the DFT code warned of dispersion_reference_change. In RPA the DFT code warned of large_rpa_mesh_correction.", "r²SCAN+rVV10": 0.386, "r²SCAN": 0.139, "rev-vdW-DF2": 0.168, "RPBE+D4": 0.462, "RPA": 0.184}], "agreement": {"margin": 0.01, "all methods": {"on_each_member's_sign": {"agree": 2, "disagree": 0}, "on_each_pair's_order": {"agree": 0, "disagree": 0, "too_close_to_tell": 1}}, "r²SCAN against r²SCAN+rVV10": {"on_each_member's_sign": {"agree": 2, "disagree": 0}, "on_each_pair's_order": {"agree": 1, "disagree": 0}, "mean_difference": -0.234, "mean_absolute_difference_as_percent_of_the_mean_size": 66.5, "mean_absolute_difference_in_changes_between_members_as_percent_of_their_mean_size": 37.3}, "rev-vdW-DF2 against r²SCAN+rVV10": {"on_each_member's_sign": {"agree": 2, "disagree": 0}, "on_each_pair's_order": {"agree": 0, "disagree": 0, "too_close_to_tell": 1}, "mean_difference": -0.188, "mean_absolute_difference_as_percent_of_the_mean_size": 53.2, "mean_absolute_difference_in_changes_between_members_as_percent_of_their_mean_size": 91.0}, "RPBE+D4 against r²SCAN+rVV10": {"on_each_member's_sign": {"agree": 2, "disagree": 0}, "on_each_pair's_order": {"agree": 1, "disagree": 0}, "mean_difference": 0.0725, "mean_absolute_difference_as_percent_of_the_mean_size": 20.6, "mean_absolute_difference_in_changes_between_members_as_percent_of_their_mean_size": 10.4}, "RPA against r²SCAN+rVV10": {"on_each_member's_sign": {"agree": 2, "disagree": 0}, "on_each_pair's_order": {"agree": 1, "disagree": 0}, "mean_difference": -0.197, "mean_absolute_difference_as_percent_of_the_mean_size": 55.7, "mean_absolute_difference_in_changes_between_members_as_percent_of_their_mean_size": 16.4}}}, {"quantity": "the work of adhesion, in J/m²", "methods_and_checks": ["One (111) layer of cristobalite, Si8O12 in a cell, with four methyl groups on its far side, stands for a low-k film. It takes the lattice of a slab of four metal layers, of which two are held. A real film is amorphous, porous and thicker, and a deposited metal can react with it. Plane-wave PAW calculations in the DFT code, at 0 K and with no zero-point energy, in a cell 30 Å high with a dipole correction, and a smooth cutoff centred on 570 eV. The structures were relaxed in r²SCAN+rVV10, with 3×3 k-points and 0.25 eV of Gaussian smearing. The values are single points on those, at that lattice. The functionals have 4×4 or 5×5 k-points and 0.2 eV of Gaussian smearing, extrapolated to none, and a search for lower electronic states. The RPA is on PBEsol's orbitals, without spin, on 3×3 k-points with 0.1 eV of Fermi–Dirac smearing and a screening cutoff of 200 eV. This sort has had no lab check, as a brief search found no measured work of adhesion on a low-k film. The nearest value that we have, compared after ours were known, is 0.8 J/m² for solid Cu on SiO2 at 500 °C (Furuya 1995, doi:10.1063/1.360604, from its abstract). For Cu under the hydroxylated sheet the RPA is 82% below that, and r²SCAN+rVV10 63%, though that silica's surface groups are unknown to us."], "members": [{"member": "Cu(111) under a silica sheet that faces it with 2 methyl groups and 2 hydroxyl groups", "note": "In RPBE+D4 the DFT code warned of dispersion_reference_change. In RPA the DFT code warned of large_rpa_mesh_correction.", "r²SCAN+rVV10": 0.236, "r²SCAN": 0.068, "rev-vdW-DF2": 0.163, "RPBE+D4": 0.273, "RPA": 0.109}, {"member": "Cu(111) under a silica sheet that faces it with 4 Si–H groups", "note": "In RPA the DFT code warned of large_rpa_mesh_correction.", "r²SCAN+rVV10": 0.255, "r²SCAN": 0.071, "rev-vdW-DF2": 0.171, "RPBE+D4": 0.348, "RPA": 0.092}, {"member": "Cu(111) under a silica sheet that faces it with 4 hydroxyl groups", "note": "In RPBE+D4 the DFT code warned of dispersion_reference_change. In RPA the DFT code warned of large_rpa_mesh_correction.", "r²SCAN+rVV10": 0.297, "r²SCAN": 0.114, "rev-vdW-DF2": 0.213, "RPBE+D4": 0.362, "RPA": 0.144}, {"member": "Cu(111) under a silica sheet that faces it with 4 methyl groups", "note": "In RPA the DFT code warned of large_rpa_mesh_correction.", "r²SCAN+rVV10": 0.193, "r²SCAN": 0.053, "rev-vdW-DF2": 0.138, "RPBE+D4": 0.207, "RPA": 0.102}], "agreement": {"margin": 0.01, "all methods": {"on_each_member's_sign": {"agree": 4, "disagree": 0}, "on_each_pair's_order": {"agree": 3, "disagree": 1, "too_close_to_tell": 2}}, "r²SCAN against r²SCAN+rVV10": {"on_each_member's_sign": {"agree": 4, "disagree": 0}, "on_each_pair's_order": {"agree": 5, "disagree": 0, "too_close_to_tell": 1}, "mean_difference": -0.169, "mean_absolute_difference_as_percent_of_the_mean_size": 68.8, "mean_absolute_difference_in_changes_between_members_as_percent_of_their_mean_size": 44.4}, "rev-vdW-DF2 against r²SCAN+rVV10": {"on_each_member's_sign": {"agree": 4, "disagree": 0}, "on_each_pair's_order": {"agree": 5, "disagree": 0, "too_close_to_tell": 1}, "mean_difference": -0.074, "mean_absolute_difference_as_percent_of_the_mean_size": 30.2, "mean_absolute_difference_in_changes_between_members_as_percent_of_their_mean_size": 29.6}, "RPBE+D4 against r²SCAN+rVV10": {"on_each_member's_sign": {"agree": 4, "disagree": 0}, "on_each_pair's_order": {"agree": 6, "disagree": 0}, "mean_difference": 0.0522, "mean_absolute_difference_as_percent_of_the_mean_size": 21.3, "mean_absolute_difference_in_changes_between_members_as_percent_of_their_mean_size": 80.1}, "RPA against r²SCAN+rVV10": {"on_each_member's_sign": {"agree": 4, "disagree": 0}, "on_each_pair's_order": {"agree": 3, "disagree": 1, "too_close_to_tell": 2}, "mean_difference": -0.134, "mean_absolute_difference_as_percent_of_the_mean_size": 54.4, "mean_absolute_difference_in_changes_between_members_as_percent_of_their_mean_size": 73.1}}}]}